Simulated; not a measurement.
{"series": "A free film of a compound in the phase polar orthorhombic (Pca2₁) with (111) faces, 5 layers of cations thick, at its crystal's own lattice, with 1 × (O replaced by N on the polarisation's positive face and O replaced by F on its negative one) in the cell", "what_changes": "the compound", "about": "These values are gathered from the members' own records, and the series may have further members that aren't given here. A pair of members is compared in the methods that have both. The methods disagree on it if two put it in opposite orders, each by more than any stated margin, and it's otherwise too close to tell if one is within that margin. Signs are counted likewise. A percentage is null where the mean size is within the margin. Agreement between methods doesn't show that they're right.", "quantities": [{"quantity": "the mean surface energy of its two faces, against free HF, NH3 and H2O at 0 K, in J/m²", "methods_and_checks": ["Single points, in VASP unless another code is named, on r²SCAN+rVV10 structures that the learned potential PET-MAD searched, at 0 K with static nuclei. One-shot HSE06 is HSE06's energy and levels on r²SCAN+rVV10's orbitals, without self-consistency. It hasn't been checked against measurements. A search with twice the effort, from another seed, found a lower form, by over 0.02 J/m², in 3 of 34 films with an ending or moved ions that keep their phase. The largest gain was 0.09 J/m², or 8% of their mean surface energy. The records give the forms so found, but a film with no such start may have missed as much."], "members": [{"member": "HfO2", "r²SCAN+rVV10": 1.753, "r²SCAN": 1.496, "PBEsol": 1.397, "LDA": 1.649, "one-shot HSE06": 1.338}, {"member": "ZrO2", "r²SCAN+rVV10": 1.599, "r²SCAN": 1.364, "PBEsol": 1.295, "LDA": 1.539, "one-shot HSE06": 1.25}, {"member": "Hf0.5Zr0.5O2", "r²SCAN+rVV10": 1.68, "r²SCAN": 1.435, "PBEsol": 1.35, "LDA": 1.597, "one-shot HSE06": 1.301}], "agreement": {"margin": 0.02, "all methods": {"on_each_member's_sign": {"agree": 3, "disagree": 0}, "on_each_pair's_order": {"agree": 3, "disagree": 0}}, "r²SCAN against r²SCAN+rVV10": {"on_each_member's_sign": {"agree": 3, "disagree": 0}, "on_each_pair's_order": {"agree": 3, "disagree": 0}, "mean_difference": -0.246, "mean_absolute_difference_as_percent_of_the_mean_size": 14.6, "mean_absolute_difference_in_changes_between_members_as_percent_of_their_mean_size": 14.3}, "PBEsol against r²SCAN+rVV10": {"on_each_member's_sign": {"agree": 3, "disagree": 0}, "on_each_pair's_order": {"agree": 3, "disagree": 0}, "mean_difference": -0.33, "mean_absolute_difference_as_percent_of_the_mean_size": 19.7, "mean_absolute_difference_in_changes_between_members_as_percent_of_their_mean_size": 33.8}, "LDA against r²SCAN+rVV10": {"on_each_member's_sign": {"agree": 3, "disagree": 0}, "on_each_pair's_order": {"agree": 3, "disagree": 0}, "mean_difference": -0.0823, "mean_absolute_difference_as_percent_of_the_mean_size": 4.9, "mean_absolute_difference_in_changes_between_members_as_percent_of_their_mean_size": 28.6}, "one-shot HSE06 against r²SCAN+rVV10": {"on_each_member's_sign": {"agree": 3, "disagree": 0}, "on_each_pair's_order": {"agree": 3, "disagree": 0}, "mean_difference": -0.381, "mean_absolute_difference_as_percent_of_the_mean_size": 22.7, "mean_absolute_difference_in_changes_between_members_as_percent_of_their_mean_size": 42.9}}}, {"quantity": "the film's energy over the compound's usual crystal, against free HF, NH3 and H2O at 0 K, in meV per cation", "methods_and_checks": ["Single points, in VASP unless another code is named, on r²SCAN+rVV10 structures that the learned potential PET-MAD searched, at 0 K with static nuclei. One-shot HSE06 is HSE06's energy and levels on r²SCAN+rVV10's orbitals, without self-consistency. It hasn't been checked against measurements. A search with twice the effort, from another seed, found a lower form, by over 0.02 J/m², in 3 of 34 films with an ending or moved ions that keep their phase. The largest gain was 0.09 J/m², or 8% of their mean surface energy. The records give the forms so found, but a film with no such start may have missed as much."], "members": [{"member": "HfO2", "r²SCAN+rVV10": 536.2, "r²SCAN": 481.1, "PBEsol": 451.8, "LDA": 510.9, "one-shot HSE06": 447.1}, {"member": "ZrO2", "r²SCAN+rVV10": 491.6, "r²SCAN": 439.6, "PBEsol": 422.2, "LDA": 479.7, "one-shot HSE06": 419.3}, {"member": "Hf0.5Zr0.5O2", "r²SCAN+rVV10": 514.7, "r²SCAN": 461.1, "PBEsol": 437.8, "LDA": 495.9, "one-shot HSE06": 434.8}], "agreement": {"margin": 3.0, "all methods": {"on_each_member's_sign": {"agree": 3, "disagree": 0}, "on_each_pair's_order": {"agree": 3, "disagree": 0}}, "r²SCAN against r²SCAN+rVV10": {"on_each_member's_sign": {"agree": 3, "disagree": 0}, "on_each_pair's_order": {"agree": 3, "disagree": 0}, "mean_difference": -53.6, "mean_absolute_difference_as_percent_of_the_mean_size": 10.4, "mean_absolute_difference_in_changes_between_members_as_percent_of_their_mean_size": 7.0}, "PBEsol against r²SCAN+rVV10": {"on_each_member's_sign": {"agree": 3, "disagree": 0}, "on_each_pair's_order": {"agree": 3, "disagree": 0}, "mean_difference": -76.9, "mean_absolute_difference_as_percent_of_the_mean_size": 15.0, "mean_absolute_difference_in_changes_between_members_as_percent_of_their_mean_size": 33.6}, "LDA against r²SCAN+rVV10": {"on_each_member's_sign": {"agree": 3, "disagree": 0}, "on_each_pair's_order": {"agree": 3, "disagree": 0}, "mean_difference": -18.7, "mean_absolute_difference_as_percent_of_the_mean_size": 3.6, "mean_absolute_difference_in_changes_between_members_as_percent_of_their_mean_size": 30.0}, "one-shot HSE06 against r²SCAN+rVV10": {"on_each_member's_sign": {"agree": 3, "disagree": 0}, "on_each_pair's_order": {"agree": 3, "disagree": 0}, "mean_difference": -80.4, "mean_absolute_difference_as_percent_of_the_mean_size": 15.6, "mean_absolute_difference_in_changes_between_members_as_percent_of_their_mean_size": 37.7}}}, {"quantity": "the film's gap, in eV", "methods_and_checks": ["Single points, in VASP unless another code is named, on r²SCAN+rVV10 structures that the learned potential PET-MAD searched, at 0 K with static nuclei. One-shot HSE06 is HSE06's energy and levels on r²SCAN+rVV10's orbitals, without self-consistency. The crystals' ionisation energies in HSE06, one-shot or self-consistent, against 9 from photoemission on oxides and GaN: 7% off on average (our mark is 10%), and 3 are too large in size; the changes between them are 71% off (mark 50%), and 24 of 27 go the right way. This missed our marks. A search with twice the effort, from another seed, found a lower form, by over 0.02 J/m², in 3 of 34 films with an ending or moved ions that keep their phase. The largest gain was 0.09 J/m², or 8% of their mean surface energy. The records give the forms so found, but a film with no such start may have missed as much. One-shot gaps are wider than self-consistent ones by 10% in TiO2, 32% in CeO2, and within 5% of them in our other compounds that had both."], "members": [{"member": "HfO2", "r²SCAN+rVV10": 4.59, "one-shot HSE06": 5.67}, {"member": "ZrO2", "r²SCAN+rVV10": 4.17, "one-shot HSE06": 5.27}, {"member": "Hf0.5Zr0.5O2", "r²SCAN+rVV10": 4.22, "one-shot HSE06": 5.32}], "agreement": {"margin": 0.05, "one-shot HSE06 against r²SCAN+rVV10": {"on_each_member's_sign": {"agree": 3, "disagree": 0}, "on_each_pair's_order": {"agree": 2, "disagree": 0, "too_close_to_tell": 1}, "mean_difference": 1.09, "mean_absolute_difference_as_percent_of_the_mean_size": 25.3, "mean_absolute_difference_in_changes_between_members_as_percent_of_their_mean_size": 4.8}}}, {"quantity": "the crystal's ionisation energy through the film's faces, as their mean, in eV", "methods_and_checks": ["Single points, in VASP unless another code is named, on r²SCAN+rVV10 structures that the learned potential PET-MAD searched, at 0 K with static nuclei. One-shot HSE06 is HSE06's energy and levels on r²SCAN+rVV10's orbitals, without self-consistency. The crystals' ionisation energies in HSE06, one-shot or self-consistent, against 9 from photoemission on oxides and GaN: 7% off on average (our mark is 10%), and 3 are too large in size; the changes between them are 71% off (mark 50%), and 24 of 27 go the right way. This missed our marks. A search with twice the effort, from another seed, found a lower form, by over 0.02 J/m², in 3 of 34 films with an ending or moved ions that keep their phase. The largest gain was 0.09 J/m², or 8% of their mean surface energy. The records give the forms so found, but a film with no such start may have missed as much. One-shot gaps are wider than self-consistent ones by 10% in TiO2, 32% in CeO2, and within 5% of them in our other compounds that had both."], "members": [{"member": "HfO2", "r²SCAN+rVV10": 7.11, "one-shot HSE06": 7.87}, {"member": "ZrO2", "r²SCAN+rVV10": 7.0, "one-shot HSE06": 7.75}, {"member": "Hf0.5Zr0.5O2", "r²SCAN+rVV10": 7.03, "one-shot HSE06": 7.78}], "agreement": {"margin": 0.05, "one-shot HSE06 against r²SCAN+rVV10": {"on_each_member's_sign": {"agree": 3, "disagree": 0}, "on_each_pair's_order": {"agree": 2, "disagree": 0, "too_close_to_tell": 1}, "mean_difference": 0.753, "mean_absolute_difference_as_percent_of_the_mean_size": 10.7, "mean_absolute_difference_in_changes_between_members_as_percent_of_their_mean_size": 9.1}}}, {"quantity": "the energy of the change from the bare film, against free HF, NH3 and H2O at 0 K, in eV for each pair of charges", "methods_and_checks": ["Single points, in VASP unless another code is named, on r²SCAN+rVV10 structures that the learned potential PET-MAD searched, at 0 K with static nuclei. One-shot HSE06 is HSE06's energy and levels on r²SCAN+rVV10's orbitals, without self-consistency. It hasn't been checked against measurements. A search with twice the effort, from another seed, found a lower form, by over 0.02 J/m², in 3 of 34 films with an ending or moved ions that keep their phase. The largest gain was 0.09 J/m², or 8% of their mean surface energy. The records give the forms so found, but a film with no such start may have missed as much."], "members": [{"member": "HfO2", "r²SCAN+rVV10": -0.057, "r²SCAN": -0.032, "PBEsol": -0.138, "LDA": -0.111, "one-shot HSE06": -0.103}, {"member": "ZrO2", "r²SCAN+rVV10": 0.06, "r²SCAN": 0.09, "PBEsol": 0.024, "LDA": 0.031, "one-shot HSE06": 0.025}, {"member": "Hf0.5Zr0.5O2", "r²SCAN+rVV10": 0.101, "r²SCAN": 0.12, "PBEsol": 0.0, "LDA": 0.041, "one-shot HSE06": 0.034}], "agreement": {"margin": 0.03, "all methods": {"on_each_member's_sign": {"agree": 1, "disagree": 0, "too_close_to_tell": 2}, "on_each_pair's_order": {"agree": 2, "disagree": 0, "too_close_to_tell": 1}}, "r²SCAN against r²SCAN+rVV10": {"on_each_member's_sign": {"agree": 3, "disagree": 0}, "on_each_pair's_order": {"agree": 2, "disagree": 0, "too_close_to_tell": 1}, "mean_difference": 0.0247, "mean_absolute_difference_as_percent_of_the_mean_size": 33.9, "mean_absolute_difference_in_changes_between_members_as_percent_of_their_mean_size": 7.0}, "PBEsol against r²SCAN+rVV10": {"on_each_member's_sign": {"agree": 1, "disagree": 0, "too_close_to_tell": 2}, "on_each_pair's_order": {"agree": 2, "disagree": 0, "too_close_to_tell": 1}, "mean_difference": -0.0727, "mean_absolute_difference_as_percent_of_the_mean_size": 100.0, "mean_absolute_difference_in_changes_between_members_as_percent_of_their_mean_size": 41.1}, "LDA against r²SCAN+rVV10": {"on_each_member's_sign": {"agree": 3, "disagree": 0}, "on_each_pair's_order": {"agree": 2, "disagree": 0, "too_close_to_tell": 1}, "mean_difference": -0.0477, "mean_absolute_difference_as_percent_of_the_mean_size": 65.6, "mean_absolute_difference_in_changes_between_members_as_percent_of_their_mean_size": 19.6}, "one-shot HSE06 against r²SCAN+rVV10": {"on_each_member's_sign": {"agree": 2, "disagree": 0, "too_close_to_tell": 1}, "on_each_pair's_order": {"agree": 2, "disagree": 0, "too_close_to_tell": 1}, "mean_difference": -0.0493, "mean_absolute_difference_as_percent_of_the_mean_size": 67.9, "mean_absolute_difference_in_changes_between_members_as_percent_of_their_mean_size": 20.3}}}, {"quantity": "the mean surface stress, in N/m", "methods_and_checks": ["Single points, in VASP unless another code is named, on r²SCAN+rVV10 structures that the learned potential PET-MAD searched, at 0 K with static nuclei. One-shot HSE06 is HSE06's energy and levels on r²SCAN+rVV10's orbitals, without self-consistency. It hasn't been checked against measurements. A search with twice the effort, from another seed, found a lower form, by over 0.02 J/m², in 3 of 34 films with an ending or moved ions that keep their phase. The largest gain was 0.09 J/m², or 8% of their mean surface energy. The records give the forms so found, but a film with no such start may have missed as much."], "members": [{"member": "HfO2", "r²SCAN+rVV10": 3.75}, {"member": "ZrO2", "r²SCAN+rVV10": 3.32}, {"member": "Hf0.5Zr0.5O2", "r²SCAN+rVV10": 3.6}]}, {"quantity": "the vacuum's level beside the polarisation's negative face, over that beside its positive one, in eV", "methods_and_checks": ["Single points, in VASP unless another code is named, on r²SCAN+rVV10 structures that the learned potential PET-MAD searched, at 0 K with static nuclei. One-shot HSE06 is HSE06's energy and levels on r²SCAN+rVV10's orbitals, without self-consistency. It hasn't been checked against measurements. A search with twice the effort, from another seed, found a lower form, by over 0.02 J/m², in 3 of 34 films with an ending or moved ions that keep their phase. The largest gain was 0.09 J/m², or 8% of their mean surface energy. The records give the forms so found, but a film with no such start may have missed as much."], "members": [{"member": "HfO2", "r²SCAN+rVV10": 0.3, "r²SCAN": 0.3, "PBEsol": 0.29, "LDA": 0.31}, {"member": "ZrO2", "r²SCAN+rVV10": 0.31, "r²SCAN": 0.32, "PBEsol": 0.31, "LDA": 0.32}, {"member": "Hf0.5Zr0.5O2", "r²SCAN+rVV10": 0.26, "r²SCAN": 0.26, "PBEsol": 0.26, "LDA": 0.27}], "agreement": {"margin": 0.05, "all methods": {"on_each_member's_sign": {"agree": 3, "disagree": 0}, "on_each_pair's_order": {"agree": 0, "disagree": 0, "too_close_to_tell": 3}}, "r²SCAN against r²SCAN+rVV10": {"on_each_member's_sign": {"agree": 3, "disagree": 0}, "on_each_pair's_order": {"agree": 0, "disagree": 0, "too_close_to_tell": 3}, "mean_difference": 0.00333, "mean_absolute_difference_as_percent_of_the_mean_size": 1.1, "mean_absolute_difference_in_changes_between_members_as_percent_of_their_mean_size": null}, "PBEsol against r²SCAN+rVV10": {"on_each_member's_sign": {"agree": 3, "disagree": 0}, "on_each_pair's_order": {"agree": 0, "disagree": 0, "too_close_to_tell": 3}, "mean_difference": -0.00333, "mean_absolute_difference_as_percent_of_the_mean_size": 1.1, "mean_absolute_difference_in_changes_between_members_as_percent_of_their_mean_size": null}, "LDA against r²SCAN+rVV10": {"on_each_member's_sign": {"agree": 3, "disagree": 0}, "on_each_pair's_order": {"agree": 0, "disagree": 0, "too_close_to_tell": 3}, "mean_difference": 0.01, "mean_absolute_difference_as_percent_of_the_mean_size": 3.4, "mean_absolute_difference_in_changes_between_members_as_percent_of_their_mean_size": null}}}, {"quantity": "the polar shift in the film's middle, as a percentage of the crystal's", "methods_and_checks": ["Single points, in VASP unless another code is named, on r²SCAN+rVV10 structures that the learned potential PET-MAD searched, at 0 K with static nuclei. One-shot HSE06 is HSE06's energy and levels on r²SCAN+rVV10's orbitals, without self-consistency. It hasn't been checked against measurements. A search with twice the effort, from another seed, found a lower form, by over 0.02 J/m², in 3 of 34 films with an ending or moved ions that keep their phase. The largest gain was 0.09 J/m², or 8% of their mean surface energy. The records give the forms so found, but a film with no such start may have missed as much."], "members": [{"member": "HfO2", "r²SCAN+rVV10": 101.0}, {"member": "ZrO2", "r²SCAN+rVV10": 100.0}, {"member": "Hf0.5Zr0.5O2", "r²SCAN+rVV10": 101.0}]}]}